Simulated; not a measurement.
{"formula": "La4AgIn", "space_group": "P2_1/m", "property": "magnetic moments under pressure", "method": {"name": "r²SCAN, from cells of slightly less and more volume with the shape and atoms relaxed, at 0 K", "program": "dft", "known_error": "In our tests of r²SCAN on three strongly magnetic metals, the net moment's fall with pressure was within 12% of the measured one in two of them, but three times too small in YFe₂, and in 29 crystals whose d ln m/d ln V was 1 or more, another meta-GGA found no magnetic order in half, and typically differed by a factor of two in the rest."}, "caution": "The crystal's structure or ground state is in some doubt; see the notes after the results.", "values": {"log_moment_slope_with_log_volume": 4.42, "hydrostatic_bulk_modulus_GPa": 39.7}, "structure": {"cell": {"a": 5.696, "b": 7.356, "c": 9.316, "beta": 98.72}, "sites": [["La", "2e", 0.1751, 0.25, 0.0505], ["La", "2e", 0.7872, 0.25, 0.6217], ["La", "4f", 0.3142, 0.5225, 0.7205], ["Ag", "2e", 0.6572, 0.25, 0.9465], ["In", "2e", 0.2263, 0.25, 0.4129]], "relaxed_in": "r²SCAN", "starting_structure": "a guess, made by putting other elements into a known structure and scaling its cell"}, "ground_state": {"method": "r²SCAN", "program": "dft", "energy_above_hull_meV_per_atom": 35, "magnetic_order": "ferromagnetic"}, "notes_on_the_results": {"notes": ["With 2% less and more volume (steps of 0.02 in ln V), and the shape and atoms relaxed, in the same magnetic order, the pressure changes by +0.82 and −0.77 GPa, which is a bulk modulus of 39.7 GPa. Each 1% of volume changes a by 0.30%, b by 0.42% and c by 0.28%, and the angles too.", "The integral of the spin density's size, which is 0.23 μB per atom, changes by −9.39% when squeezed and by +8.29% when stretched, so d ln m/d ln V is 4.42. The net moment changes by −0.054 and +0.043 μB per formula unit.", "The remaining notes are on the crystal's structure and ground state.", "DFT often gives a metal weak moments that the real one lacks, so this one's may not be real."]}, "run_times": {"this_property": ["r²SCAN relaxation in a fixed cell, 7 runs (12 atoms, 270 k-points, spin-polarised): from 1.9 min (1 step) to 7.9 min (4 steps) on 16 vCPUs (Intel Xeon), summing to 41 min."]}}